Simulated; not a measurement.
{"step": "Ta(CH3)3Cl2* → Ta(CH3)3Cl* + Cl*", "covered_by": "CH3*, 10 in the cell, or 6.5 a nm²", "face": "TaSi₂(10-12)", "about": "Part of a network of reactions for the thermal atomic layer deposition of TaSi2 on itself. The slab was cut from the crystal at rev-vdW-DF2's lattice (a = 4.800, c = 6.586 Å), and is 7.6 Å thick, with its lowest 52% of atoms held and Si outermost. In rev-vdW-DF2 it had the lowest surface energy of 24 endings of 6 low-index faces that aren't polar, each in its smallest cell, at chemical potentials midway between those of the film's equilibria with its two neighbouring solids. In rev-vdW-DF2's tests of this slab with Cl, CO and an adatom, a finer k-mesh than the energies' moved an energy of adsorption by up to 0.009 eV (0.6%), a wider cell (where the site was the same) by 0.01 eV (0.7%), and more held layers by 0.06 eV (3.8%), where the percentages are of those energies' mean size.", "method": "Plane-wave PAW DFT in our DFT code. rev-vdW-DF2 made the structures and vibrations, from starts that learned potentials proposed, and r²SCAN+rVV10, optB88-vdW and RPBE are single points on those structures. optB88-vdW is close kin to rev-vdW-DF2, so their agreement shows little. RPBE has no dispersion, so it binds large fragments too weakly, to the slab and to each other. A star marks what is adsorbed. Energies are electronic, with no zero-point energy unless they say so. PET-MAD ran with D3 dispersion. The slab is Ta27Si60, with its lowest 45 atoms held, in a cell of 1.53 nm² by 27.5 Å, with a dipole correction. Its k-mesh is 2×2 shifted for structures and 3×3 shifted for energies, which are extrapolated from a Gaussian smearing of 0.2 eV. Each energy had a search for lower electronic states. rev-vdW-DF2's also tested for a magnet, and the other methods have spin only where it found one. In a bond or a structure the slab's atoms are marked (s) and the layer's (l), and z is from the slab's highest atom under the layer alone. Atoms count as bonded within 1.22 times the sum of their covalent radii plus 0.1 Å, and hollows of different stacking aren't told apart. Wavenumbers are with the slab held still, so by the reduced mass the stretch of a bond to one of its atoms is too low, by up to about half where that atom is much the lighter. The layer is held still too, so the stretch of a heavy atom's bond to one of its light atoms can be several times too low. The layer's copies are spectators, and whatever the equation names is added to them. Every structure has that same count, which stay whole on the slab but are arranged anew, and its energy is taken against the layer alone, as its own search arranged it, which needn't be the lowest way. What is added can squeeze the spectators into the rest of a small cell, which can cost more than on a wide face at this coverage. Only a metal atom that is added, bare or in a complex, may bond to spectators, and not if one of its ligands is their like. Any other bond to one counts as another species, and so as another step. Whether such a layer would form, or last at a process's temperature, isn't tested here. Each reactant and product is at its lowest found, in a cell of its own with the whole layer. But Ta(CH3)3Cl2* was sought by landing the free molecule, so a lower form may lie behind a barrier. A path may pass through such a form, and the values still count from the given one.", "the_layer_alone_in_rev-vdW-DF2": {"copies_by_their_bonds": {"C to 1 Si": 6, "C to 1 Si and 1 Ta; H to 1 Ta": 4}, "it_rebuilds_the_face": "It moves atoms of the slab by up to about 0.9 Å."}, "search": "The learned potential PET-MAD began 18 scans and 40 guesses with the bonds half made, tried tops in 112 further arrangements of the spectators, and refined the lowest. DFT tried 4 of its lowest paths, and a lower one may exist. Moves between sites, of the spectators too, are taken to be faster than the step.", "known_errors": ["Against 15 barriers of small molecules on Ru, Rh, Ir and NiAl, derived from measurements (three are those of functionals that match molecular beams, one of them RPBE), the mean absolute error was 0.41 eV (46% of the mean size) in rev-vdW-DF2, 0.50 (55%) in r²SCAN+rVV10, 0.35 (39%) in optB88-vdW and 0.16 (18%) in RPBE. On average rev-vdW-DF2 put the 7 from the gas 0.56 eV (77%) too low, the 5 splittings on the surface 0.29 eV (31%) too low and the 3 recombinations 0.28 eV (22%) too high. In rev-vdW-DF2, 29 differences between them of over 0.2 eV (0.87 on average) were 58% off, and 86% had the right sign. So rev-vdW-DF2 missed our pass mark (0.2 eV and 25%, with differences under 50% off and 85% right in sign). RPBE met it. Trends between faces are barely tested. No measured case had a halogen, a precursor or a large ligand, or was on Mo or a silicide.", "In all 26 whole reactions that were checked against tabulated enthalpies (of metal halides, carbonyls and RuO₄), all four methods put the way from the gaseous precursor to the film too far uphill, by a mean 1.6 to 1.9 eV a molecule (47% to 57% of the mean size). Their spread doesn't show this error, and how it's shared among the steps is unknown.", "That check is of clean faces. Among spectators only two values were checked, water's binding among O on Ru and CO's barrier to burning among O on Rh (with 0.44 of a layer, against the measured 0.5), and the mean absolute error was 0.18 eV (20% of the mean size) in rev-vdW-DF2, 0.33 (37%) in r²SCAN+rVV10, 0.18 (21%) in optB88-vdW and 0.27 (30%) in RPBE. These are too few for a pass.", "A lower arrangement may exist. A fragment that is no step's reactant has seldom had such a start.", "Of 161 random states and tops on covered faces, a search twice as long from another seed found one lower by over 0.1 eV for 29 (18%), by 1.12 eV at most, and only a higher one for 25. It found one for 1 of the 2 that had none.", "In 14 random cases with no spin in the narrower cells, VASP's r²SCAN+rVV10 gave the saddles' heights over their two ends within 0.008 eV of this program's on average (1.0% of their mean size), and 0.04 eV at worst."], "outcome": "The top is a saddle that was converged on DFT's forces, with a negative curvature along its mode. DFT relaxations from its two sides gave the structures before and after it. Those could stop at 0.05 eV/Å, so either may be a shelf and no true minimum.", "top_above_the_reactants_eV": {"covered": {"rev-vdW-DF2": 1.79, "r²SCAN+rVV10": 1.95, "optB88-vdW": 1.96, "RPBE": 4.12, "range": "2.33 eV, 95% of their mean size (0.17 eV without RPBE)"}, "clean": {"rev-vdW-DF2": 0.24, "r²SCAN+rVV10": 0.24, "optB88-vdW": 0.24, "RPBE": 0.22}}, "top_above_the_free_molecule_eV": {"covered": {"rev-vdW-DF2": 1.33, "r²SCAN+rVV10": 1.37, "optB88-vdW": 1.31, "RPBE": 4.5, "range": "3.19 eV, 150% of their mean size (0.06 eV without RPBE)", "signs": "agree"}, "clean": {"rev-vdW-DF2": -1.01, "r²SCAN+rVV10": -1.02, "optB88-vdW": -0.85, "RPBE": 1.1}}, "rise_of_the_top_from_the_clean_face_eV": {"rev-vdW-DF2": 2.34, "r²SCAN+rVV10": 2.39, "optB88-vdW": 2.15, "RPBE": 3.4, "range": "1.25 eV, 49% of their mean size (0.24 eV without RPBE)", "signs": "agree"}, "rates": {"about": "By transition-state theory, at kT/h over the highest in free energy of the top and the two sides, with no tunnelling, diffusion or count of equivalent paths. Where two fragments meet, a constant is per site, and is to be multiplied by both coverages. The adsorbate's atoms vibrate harmonically on a rigid slab, with imaginary modes and those under 50 cm⁻¹ raised to that, which understates the entropy of what is loosely bound. They leave out the layer's own vibrations and the entropy of its arrangements. The products apart have no energy here, so no rise to them is counted.", "°C": [200, 300, 400], "forward": {"rev-vdW-DF2_zero_point_change_to_the_top_eV": 0.09, "rev-vdW-DF2_prefactor_over_the_top_at_300_°C_per_s": "2.4e+08", "log10_rate_constant_per_s": {"rev-vdW-DF2": [-11.5, -8.2, -5.8], "r²SCAN+rVV10": [-13.1, -9.5, -7.0], "optB88-vdW": [-13.3, -9.6, -7.1], "RPBE": [-36.3, -28.6, -23.2], "range": [24.8, 20.4, 17.4], "range_without_RPBE": [1.8, 1.4, 1.3]}}, "from_the_gas": {"about": "Of an ideal gas that is trapped at every collision, and then either leaves or takes this step, on 15 sites a nm². It assumes a free way to where the path begins, which may be a ready hole in the layer, so the real chance may be orders of magnitude lower.", "collisions_per_site_and_s_at_10_Pa": [4700.0, 4300.0, 3900.0], "log10_chance_per_collision_if_the_way_in_is_free": {"rev-vdW-DF2": [-24.3, -21.7, -19.8], "r²SCAN+rVV10": [-24.8, -22.0, -20.1], "optB88-vdW": [-24.1, -21.5, -19.6], "RPBE": [-58.2, -49.6, -43.5], "range": [34.1, 28.1, 23.9], "range_without_RPBE": [0.7, 0.5, 0.5]}}}, "in_rev-vdW-DF2": {"apart": {"Ta(CH3)3Cl2*": "it lies clear of the slab"}, "along_the_path": {"before": {"eV_against_the_top_on_the_structures_mesh": -0.98, "parting_Ta1–Cl14_Å": 2.54, "bonded": "Ta to 3 Si and 3 Ta; C to 1 Si; C to 1 Ta; H to 1 Ta; Cl to 1 Ta (×2)"}, "top": {"eV_against_the_top_on_the_structures_mesh": 0.0, "parting_Ta1–Cl14_Å": 3.5, "bonded": "Ta to 3 Si and 3 Ta; C to 1 Si; C to 1 Ta; H to 1 Ta; Cl to 1 Si and 1 Ta; Cl to 1 Ta"}, "after": {"eV_against_the_top_on_the_structures_mesh": -0.01, "parting_Ta1–Cl14_Å": 3.68, "bonded": "Ta to 3 Si and 3 Ta; C to 1 Si; C to 1 Ta; H to 1 Ta; Cl to 1 Si and 1 Ta; Cl to 1 Ta"}}, "at_the_top": {"bonds_to_the_slab_Å": {"Ta1–Si(s)": [2.44, 2.48, 3.07], "Ta1–Ta(s)": [3.17, 3.21, 3.4], "C2–Si(s)": [1.96], "C10–Ta(s)": [2.56], "H11–Ta(s)": [2.06], "Cl14–Ta(s)": [2.49], "Cl14–Si(s)": [2.58], "Cl15–Ta(s)": [2.56]}, "own_bonds_Å": {"Ta1–C2": 2.53, "Ta1–H5": 2.17, "Ta1–C6": 2.27, "Ta1–C10": 2.29, "C10–H11": 1.15, "Ta1–Cl15": 2.46}, "bader_charge_e": -1.45, "bader_charges_e": {"Ta1": 1.43, "C2": -0.7, "C6": -0.39, "C10": -0.46, "Cl14": -0.66, "Cl15": -0.62}, "work_function_eV": {"the_layer_alone": 3.65, "with_it": 3.89}, "wavenumbers_cm-1": "57 86 103 122 125 165 184 194 200 230 259 263 270 284 315 363 378 396 443 461 476 600 613 689 729 752 791 1174 1251 1277 1306 1360 1397 1409 1416 1448 2402 2813 2894 2964 2968 2968 2972 3022 3063", "to_the_nearest_spectators_Å": ["H3–H(l) 2.17", "H12–H(l) 2.25", "H11–H(l) 2.44"], "structure_Å": "Ta1 0.00 0.00 0.96; C2 -1.83 1.69 1.38; H3 -1.58 2.74 1.60; H4 -2.91 1.51 1.48; H5 -1.37 1.12 2.22; C6 -0.07 -0.06 3.23; H7 0.42 -1.00 3.54; H8 0.53 0.76 3.68; H9 -1.06 -0.04 3.71; C10 -1.95 -1.13 1.32; H11 -2.51 -1.90 0.67; H12 -2.77 -0.51 1.71; H13 -1.67 -1.83 2.12; Cl14 1.11 3.32 0.88; Cl15 2.34 -0.25 1.68; Si(s) 0.32 -0.17 -2.09; Ta(s) -1.97 -1.29 -1.23; Ta(s) 1.10 2.23 -1.36; Ta(s) 2.54 -0.60 -0.85; Si(s) -1.37 1.46 -0.50; Si(s) 0.35 -2.21 -0.01; Si(s) 2.20 5.52 0.09; H(l) -3.20 3.97 2.35; H(l) -4.79 -1.23 2.39; H(l) -4.28 -3.26 1.65"}}, "notes": ["Ta(CH3)3Cl2* is bound differently on the clean face (Ta to 3 Si and 3 Ta; C to 1 Si; C to 1 Ta; H to 1 Ta; Cl to 1 Ta (×2)), so the two faces' values are of unlike states.", "In RPBE the reactant lies above the free molecule at this structure, so barriers and rates from that state mean little there."], "doubts": ["Some of these results are doubtful; see the notes after them."], "notes_on_the_results": {"doubts": ["Ta(CH3)3Cl2*, with the layer, moves an atom of the slab by about 1.2 Å, so it doesn't simply lie on the face as that was cut.", "On a rigid slab the saddle has no imaginary mode, so its lowest one is left out of the rates.", "The top, with the layer, moves an atom of the slab by about 1.58 Å, so it doesn't simply lie on the face as that was cut."]}, "run_times": ["a search for a fragment's layers with the learned potential PET-MAD (167 atoms): 6,184 s on 16 vCPUs (AMD EPYC).", "anneals by molecular dynamics, and relaxations with a learned potential, and not DFT (127 atoms): 109 s on one shared H100.", "relaxations with a learned potential, and not DFT (127 atoms): 2 s on one shared H100.", "rev-vdW-DF2 relaxation of a slab in our DFT code, 5 runs (127 atoms): 189 to 492 s each on 16 vCPUs (AMD EPYC, Intel Xeon).", "rev-vdW-DF2 single point on a slab in our DFT code, with a search for lower electronic states, 4 runs (127 to 142 atoms): 55 to 527 s each on 16 vCPUs (AMD EPYC, Intel Xeon).", "a search for a fragment's poses with the learned potential PET-MAD (102 atoms): 1,146 s on 16 vCPUs (AMD EPYC).", "a search for a step's saddles with the learned potential PET-MAD, 2 runs (102 to 142 atoms): 1,144 to 3,827 s each on 16 vCPUs (AMD EPYC, Intel Xeon).", "a search for a fragment's poses among spectators with the learned potential PET-MAD (142 atoms): 2,884 s on 16 vCPUs (Intel Xeon).", "rev-vdW-DF2 search for a saddle and its ends in our DFT code, with the learned potential PET-MAD choosing the steps (142 atoms): 3,442 s on 16 vCPUs (Intel Xeon).", "r²SCAN+rVV10 single point on a slab in our DFT code, with a search for lower electronic states, 2 runs (127 to 142 atoms): 207 to 545 s each on 16 vCPUs (AMD EPYC, Intel Xeon).", "optB88-vdW single point on a slab in our DFT code, with a search for lower electronic states, 2 runs (127 to 142 atoms): 94 to 195 s each on 16 vCPUs (AMD EPYC, Intel Xeon).", "RPBE single point on a slab in our DFT code, with a search for lower electronic states, 2 runs (127 to 142 atoms): 88 to 141 s each on 16 vCPUs (AMD EPYC, Intel Xeon).", "rev-vdW-DF2 force constants of an adsorbate by finite differences in our DFT code, 3 runs (142 atoms): 676 to 886 s each on 16 vCPUs (AMD EPYC)."]}